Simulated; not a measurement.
{"formula": "Rb2TiSe2S", "space_group": "P-1", "property": "relaxed structure and formation energy", "method": {"name": "r²SCAN+rVV10", "program": "dft"}, "notes": ["A learned potential took the relaxation's first steps, and DFT finished it. No distortion of lower symmetry was looked for, except any that an order of spins or orbitals brings, so the crystal may be unstable against one.", "The hull is built from a list of measured and predicted phases of these elements, in the same method. Most of those were relaxed by a learned potential and then loosely by DFT, which in a few left the potential's cell as it was.", "In our tests the cohesive energies of 22 transition metals missed by 0.4 eV per atom on average, and a compound carries its elements' errors in proportion.", "A label such as Rb1 counts that element's sites, in the structure's order.", "The formation energy is relative to bcc Rb, ω-Ti (lower in r²SCAN+rVV10 than its usual form), trigonal Se and orthorhombic S₈.", "Our list of phases has no other structure of this formula, so none was compared.", "The gap in r²SCAN+rVV10 is typically 20 to 30% too narrow, by our tests."], "values": {"formation_energy_eV_per_atom": -1.503, "energy_above_hull_meV_per_atom": 22, "cohesive_energy_eV_per_atom": 4.01, "band_gap_eV": 1.47, "gap_is_direct": false, "least_direct_gap_eV": 1.49, "density_g_per_cm3": 3.41, "volume_Å3_per_atom": 33.21, "magnetic_order": "none", "dimensions_of_bonding": 3, "is_polar": false, "nearest_neighbours_Å": {"Ti–S": 2.33, "Ti–Se": 2.33, "Rb–Se": 3.41}, "neighbours": {"Rb1": "5 Se at 3.41 to 3.57 Å and 2 S at 3.48 and 3.57 Å", "Rb2": "5 Se at 3.47 to 3.62 Å and 2 S at 3.60 and 3.97 Å [1 more S at 4.53 Å]", "Ti": "2 S at 2.33 Å and 2 Se at 2.33 and 2.34 Å [TiS₂Se₂ tetrahedron, angles 95 to 115°]", "Se1": "1 Ti at 2.34 Å and 5 Rb at 3.41 to 3.62 Å", "Se2": "1 Ti at 2.33 Å and 5 Rb at 3.46 to 3.57 Å", "S": "2 Ti at 2.33 Å (85° apart) and 4 Rb at 3.48 to 3.97 Å"}, "shortest_distances_of_other_pairs_Å": {"Ti–Ti": 3.16, "Rb–Ti": 3.99}, "lowest_mixture_of_other_formulas": [{"formula": "Rb2TiSe3", "space_group": "C2/c", "share_of_atoms": 0.5, "formation_energy_eV_per_atom": -1.464, "structure_is_from": "Alexandria"}, {"formula": "Rb2TiSeS2", "space_group": "Cmcm", "share_of_atoms": 0.5, "formation_energy_eV_per_atom": -1.587, "structure_is_by_analogy": true}], "energy_above_that_mixture_meV_per_atom": 22}, "structure": {"cell": {"a": 7.03, "b": 7.605, "c": 8.736, "alpha": 73.78, "beta": 70.19, "gamma": 66.96}, "sites": [["Rb", "2i", 0.0848, 0.1913, 0.1473], ["Rb", "2i", 0.3477, 0.5508, 0.3118], ["Ti", "2i", 0.3727, 0.0542, 0.677], ["Se", "2i", 0.1625, 0.3682, 0.7272], ["Se", "2i", 0.3832, 0.8237, 0.9166], ["S", "2i", 0.2882, 0.9499, 0.4888]], "relaxed_in": "r²SCAN+rVV10", "before_relaxation": {"source": "a calculated one from the Open Quantum Materials Database", "space_group": "P-1", "cell": {"a": 7.18, "b": 7.801, "c": 8.929, "alpha": 73.98, "beta": 70.04, "gamma": 66.54}, "sites": [["Rb", "2i", 0.0896, 0.1947, 0.1398], ["Rb", "2i", 0.3426, 0.5517, 0.3089], ["Ti", "2i", 0.3745, 0.0552, 0.6733], ["Se", "2i", 0.1741, 0.3668, 0.7229], ["Se", "2i", 0.3768, 0.8296, 0.9096], ["S", "2i", 0.2863, 0.9633, 0.4855]]}}, "notes_on_the_results": {"notes": ["Through its 2 Se and 2 S, Ti shares an edge with 1 Ti. That count leaves out Rb.", "The relaxed crystal is itself among the listed phases, one from OQMD.", "No moments survive from a start with parallel spins.", "The band gap is indirect, from a point near k = (0.1, 0.33, 0.32) to Γ. The least direct gap lies at a point near k = (0.03, 0.32, 0.28). Here k is in the reciprocal axes of the conventional cell."], "on_the_method": {"known_error": "On compounds with a large volume per atom in our tests, it missed measured formation enthalpies by 0.06 eV per atom and volumes by 1.7% on average. Its competing phases and elements may have used any of our builds. Put on one zero, their energies agreed within 0.13 meV per atom in nine of ten, but about one magnetic run in fifty ended in another state."}}, "run_times": {"relaxation_and_ground_state": ["The learned potential PET-MAD, first guess at the structure, which DFT may not use (12 atoms): 13 s on 4 vCPUs (AMD EPYC).", "r²SCAN+rVV10 single point, 2 runs (12 atoms): 5 s (36 k-points, spin-polarised) and 6 s (120 k-points) on 16 vCPUs (AMD EPYC).", "r²SCAN+rVV10 relaxation (12 atoms, 36 k-points, 6 steps): 6 s on 16 vCPUs (AMD EPYC).", "r²SCAN+rVV10 single point with band energies, 3 runs (12 atoms, 36 k-points): from 5 s (bands at 37 k-points) to 9 s (bands at 15 k-points) on 16 vCPUs, summing to 21 s.", "Together these used 11 vCPU-minutes."]}}